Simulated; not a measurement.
{"step": "SiF* + H* → HF* + Si*", "face": "MnP-type RhSi(011)", "about": "Part of a network of reactions for the thermal atomic layer deposition of RhSi on itself. The slab was cut from the crystal at rev-vdW-DF2's lattice (a = 5.570, b = 3.107, c = 6.393 Å), and is 7.0 Å thick, with its lowest 50% of atoms held and Si outermost. In rev-vdW-DF2 it had the lowest surface energy of 38 endings of 9 low-index faces that aren't polar, each in its smallest cell, at chemical potentials midway between those of the film's equilibria with its two neighbouring solids. In rev-vdW-DF2's tests of this slab with Cl, CO and an adatom, a finer k-mesh than the energies' moved an energy of adsorption by up to 0.02 eV (1.2%), and more held layers by 0.05 eV (3.8%), where the percentages are of those energies' mean size. The film is taken to be this form of the crystal, though it may grow in another, or be amorphous.", "method": "Plane-wave PAW DFT in our DFT code. rev-vdW-DF2 made the structures and vibrations, from starts that learned potentials proposed, and r²SCAN+rVV10, optB88-vdW and RPBE are single points on those structures. optB88-vdW is close kin to rev-vdW-DF2, so their agreement shows little, and RPBE has no dispersion, so it binds large fragments too weakly. A star marks what is adsorbed. Each fragment is alone in its cell on a clean face, where a film that grows is crowded and rough. Energies are electronic, with no zero-point energy unless they say so. The slab is Rh48Si48, with its lowest 48 atoms held, in a cell of 1.58 nm² by 22.5 Å, with a dipole correction. Its k-mesh is 2×2 shifted for structures and 2×2 shifted for energies, which are extrapolated from a Gaussian smearing of 0.2 eV. Each energy had a search for lower electronic states. rev-vdW-DF2's also tested for a magnet, and the other methods have spin only where it found one. Wavenumbers are with the slab held still, so by the reduced mass the stretch of a bond to one of its atoms is too low, by up to about half where that atom is much the lighter. Reactants and products are each at their lowest found, and apart, from runs that aren't among those timed here. Atoms count as bonded within 1.22 times the sum of their covalent radii plus 0.1 Å, and hollows of different stacking aren't told apart.", "search": "The learned potential PET-MAD began 18 scans and 40 guesses with the bonds half made, and refined the lowest, which it also tried at 24 other places. Another learned potential climbed from 32 copies of the lowest tops. DFT tried 4 of the lowest paths, and a lower one may exist. Moves between sites and conformers are taken to be faster than the step. One calculator jumped between all these structures, which is the likely cause of any warning on its trajectory's energy.", "known_errors": ["Against 15 barriers of small molecules on Ru, Rh, Ir and NiAl, derived from measurements (three are those of functionals that match molecular beams, one of them RPBE), the mean absolute error was 0.41 eV (46% of the mean size) in rev-vdW-DF2, 0.50 (55%) in r²SCAN+rVV10, 0.35 (39%) in optB88-vdW and 0.16 (18%) in RPBE. On average rev-vdW-DF2 put the 7 from the gas 0.56 eV (77%) too low, the 5 splittings on the surface 0.29 eV (31%) too low and the 3 recombinations 0.28 eV (22%) too high. In rev-vdW-DF2, 29 differences between them of over 0.2 eV (0.87 on average) were 58% off, and 86% had the right sign. So rev-vdW-DF2 missed our pass mark (0.2 eV and 25%, with differences under 50% off and 85% right in sign). RPBE met it. Trends between faces are barely tested. No measured case had a halogen, a precursor or a large ligand, or was on Mo or a silicide.", "A random 162 steps were searched again on PET-MAD alone, about three times as hard and from another seed. In rev-vdW-DF2 its top was over 0.1 eV lower (about 14% of a typical barrier) in 24, and that much higher in 11. Only 10 of the lower ones were converged saddles that lead to the products, and those were at most 0.5 eV lower.", "As a test of the program alone, VASP made r²SCAN+rVV10 single points on the same structures for 1099 steps of smaller fragments without spin. Its barriers differed from our DFT code's by a mean 0.004 eV (0.6% of their mean size), and by at most 0.03."], "outcome": "The top is a saddle that was converged on DFT's forces, with a negative curvature along its mode. DFT relaxations from its two sides gave the structures before and after it. Those could stop at 0.05 eV/Å, so either may be a shelf and no true minimum.", "top_above_the_reactants_eV": {"rev-vdW-DF2": 1.82, "r²SCAN+rVV10": 2.03, "optB88-vdW": 1.92, "RPBE": 1.89, "range": "0.21 eV, 11% of their mean size (0.21 eV without RPBE)"}, "reaction_energy_eV": {"rev-vdW-DF2": 1.26, "r²SCAN+rVV10": 1.43, "optB88-vdW": 1.31, "RPBE": 1.22, "range": "0.21 eV, 16% of their mean size (0.17 eV without RPBE)", "signs": "agree"}, "rates": {"about": "By transition-state theory, at kT/h over the highest in free energy of the top and the two sides, with no tunnelling, diffusion or count of equivalent paths. Where two fragments meet, a constant is per site, and is to be multiplied by both coverages. The adsorbate's atoms vibrate harmonically on a rigid slab, with imaginary modes and those under 50 cm⁻¹ raised to that, which understates the entropy of what is loosely bound.", "°C": [200, 300, 400], "forward": {"rev-vdW-DF2_zero_point_change_to_the_top_eV": -0.1, "rev-vdW-DF2_prefactor_over_the_top_at_300_°C_per_s": "8.1e+12", "log10_rate_constant_per_s": {"rev-vdW-DF2": [-5.5, -2.2, 0.1], "r²SCAN+rVV10": [-7.8, -4.1, -1.6], "optB88-vdW": [-6.6, -3.1, -0.7], "RPBE": [-6.3, -2.9, -0.5], "range": [2.3, 1.9, 1.7], "range_without_RPBE": [2.3, 1.9, 1.7]}}, "backward": {"rev-vdW-DF2_zero_point_change_to_the_top_eV": -0.11, "rev-vdW-DF2_prefactor_over_the_top_at_300_°C_per_s": "3.8e+11", "log10_rate_constant_per_s": {"rev-vdW-DF2": [6.8, 7.6, 8.2], "r²SCAN+rVV10": [6.3, 7.2, 7.8], "optB88-vdW": [6.3, 7.2, 7.8], "RPBE": [5.7, 6.7, 7.4], "range": [1.1, 0.9, 0.8], "range_without_RPBE": [0.5, 0.4, 0.4]}}}, "in_rev-vdW-DF2": {"apart": {"SiF*": "Si to 3 Rh and 2 Si", "H*": "H to 1 Si", "HF*": "no bond to the slab", "Si*": "Si to 4 Rh and 2 Si"}, "along_the_path": {"before": {"eV_against_the_top_on_the_structures_mesh": -1.33, "parting_F1–Si2_Å": 1.62, "forming_F1–H3_Å": 2.92, "bonded": "Si to 4 Rh and 2 Si; H to 1 Rh"}, "top": {"eV_against_the_top_on_the_structures_mesh": 0.0, "parting_F1–Si2_Å": 2.0, "forming_F1–H3_Å": 1.18, "bonded": "Si to 3 Rh and 2 Si; H to 1 Rh"}, "after": {"eV_against_the_top_on_the_structures_mesh": -0.45, "parting_F1–Si2_Å": 3.42, "forming_F1–H3_Å": 0.95, "bonded": "Si to 4 Rh and 2 Si"}}, "at_the_top": {"bonds_to_the_slab_Å": {"Si2–Si(s)": [2.43, 2.52], "Si2–Rh(s)": [2.53, 2.55, 2.65], "H3–Rh(s)": [1.89]}, "own_bonds_Å": {"F1–Si2": 2.0, "F1–H3": 1.18}, "bader_charge_e": 0.31, "bader_charges_e": {"F1": -0.74, "Si2": 0.66, "H3": 0.39}, "work_function_eV": {"clean": 4.84, "with_it": 4.92}, "d_band_centre_of_the_bonded_atoms_when_clean_eV": -2.06, "largest_move_of_a_slab_atom_Å": 0.28, "wavenumbers_cm-1": "841i 75 119 202 254 270 547 701 1087", "structure_Å": "F1 0.00 0.00 2.33; Si2 -0.07 1.47 0.97; H3 0.19 -0.63 1.35; Si(s) -0.12 1.74 -1.53; Rh(s) 0.51 -0.49 -0.51; Rh(s) -2.06 0.54 -0.51; Rh(s) 2.03 2.04 -0.35; Si(s) -1.90 2.87 0.20"}}, "run_times": ["a search for a fragment's poses with the learned potential PET-MAD (98 atoms): 159 s on 16 vCPUs (AMD EPYC).", "a search for a step's saddles with the learned potential PET-MAD (99 atoms): 1,320 s on 16 vCPUs (AMD EPYC).", "rev-vdW-DF2 search for a saddle and its ends in our DFT code, with the learned potential PET-MAD choosing the steps, 2 runs (99 atoms): 375 to 2,770 s each on 16 vCPUs (AMD EPYC, Intel Xeon).", "rev-vdW-DF2 relaxation of a slab in our DFT code (96 atoms): 34 s on 16 vCPUs (AMD EPYC).", "rev-vdW-DF2 single point on a slab in our DFT code, with a search for lower electronic states, 3 runs (96 to 99 atoms): 20 to 686 s each on 16 vCPUs (AMD EPYC, Intel Xeon).", "r²SCAN+rVV10 single point on a slab in our DFT code, with a search for lower electronic states, 2 runs (96 to 99 atoms): 98 to 117 s each on 16 vCPUs (AMD EPYC).", "optB88-vdW single point on a slab in our DFT code, with a search for lower electronic states, 2 runs (96 to 99 atoms): 34 to 65 s each on 16 vCPUs (AMD EPYC, Intel Xeon).", "RPBE single point on a slab in our DFT code, with a search for lower electronic states, 2 runs (96 to 99 atoms): 19 to 20 s each on 16 vCPUs (AMD EPYC).", "searches for saddles and their ends with a learned potential, and not DFT (99 atoms): 16 s on one shared H100.", "rev-vdW-DF2 force constants of an adsorbate by finite differences in our DFT code (99 atoms): 352 s on 16 vCPUs (AMD EPYC)."]}